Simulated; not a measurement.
{"formula": "Ba2Si3O8", "space_group": "P2_1", "property": "point defect", "of": {"defect": "interstitial Ba"}, "method": {"name": "HSE06 supercell at one k-point, with the atoms relaxed from where r²SCAN left them after a search in PBEsol, and corrected for its size, with r²SCAN's changes of energy in a larger supercell of 208 atoms", "program": "VASP 6.6.1, with our DFT code for the band gap and the permittivities, and pydefect 0.10.1 for the correction", "known_error": "This sort of defect wasn't checked systematically, but donors' levels deeper than 0.1 eV were 0.3 eV from measured ones on average, and anion vacancies' 0.5 eV; those tests had no larger supercell and no relaxation in the hybrid."}, "notes": ["Charges from +2 to 0 were calculated, in a supercell of 104 atoms whose images lie 9.4 Å apart. There, at one mean-value k-point, away from Γ, VASP relaxed 65 defect structures with PBEsol, and then, with r²SCAN, the best at each charge that the defect held. A relaxation stops, often at its first step in the second functional, once it is predicted to gain under 4 meV more in the first or 8 meV in the second, and that gain is counted. One that runs out of steps may have up to 50 meV left. The size correction (after Kumagai and Oba) uses a static permittivity of 6.8 to 10.0 by axis.", "The remaining notes are on the crystal's structure and ground state.", "The gap in r²SCAN is typically 20 to 30% too narrow, by our tests."], "caution": "Some of these results are doubtful; see the notes after them.", "values": {"host_band_gap_eV": 6.28, "stable_charges": [2, 0], "further_charges_may_be_stable": true, "transition_levels": [{"charges": "+2/0", "above_valence_band_eV": 4.81, "below_conduction_band_eV": 1.48}]}, "structure": {"cell": {"a": 12.47, "b": 4.693, "c": 13.992, "beta": 93.49}, "sites": [["Ba", "2a", 0.0819, 0, 0.1107], ["Ba", "2a", 0.083, 0.9547, 0.6112], ["Ba", "2a", 0.356, 0.4678, 0.5308], ["Ba", "2a", 0.3568, 0.4554, 0.0329], ["Si", "2a", 0.1498, 0.0221, 0.3886], ["Si", "2a", 0.1506, 0.9311, 0.8884], ["Si", "2a", 0.2236, 0.4323, 0.7752], ["Si", "2a", 0.224, 0.5289, 0.2758], ["Si", "2a", 0.4715, 0.5256, 0.812], ["Si", "2a", 0.475, 0.5268, 0.3123], ["O", "2a", 0.0293, 0.9531, 0.4153], ["O", "2a", 0.0309, 0.0097, 0.9152], ["O", "2a", 0.1409, 0.6031, 0.8424], ["O", "2a", 0.1469, 0.356, 0.3475], ["O", "2a", 0.184, 0.8576, 0.2898], ["O", "2a", 0.1898, 0.1003, 0.7923], ["O", "2a", 0.213, 0.4494, 0.1659], ["O", "2a", 0.2135, 0.499, 0.6644], ["O", "2a", 0.2352, 0.9539, 0.9787], ["O", "2a", 0.2347, 0.9815, 0.4778], ["O", "2a", 0.3428, 0.49, 0.8272], ["O", "2a", 0.3457, 0.4971, 0.3253], ["O", "2a", 0.4649, 0.9468, 0.5886], ["O", "2a", 0.4657, 0.9443, 0.0901], ["O", "2a", 0.4962, 0.8587, 0.7855], ["O", "2a", 0.4986, 0.3592, 0.7136]], "relaxed_in": "r²SCAN", "starting_structure": "a calculated one from the Materials Project"}, "ground_state": {"method": "r²SCAN", "program": "our DFT code", "energy_above_hull_meV_per_atom": 0, "magnetic_order": "none"}, "notes_on_the_results": {"notes": ["VASP then relaxed the perfect cell and three of the defect's structures in HSE06, on the same lattice. The perfect cell's atoms moved by up to 0.02 Å, which gained 0.03 eV, and the defect's structures were given the same moves beforehand. The valence-band top is the perfect cell's highest level, moved by r²SCAN's step from its k-point to the true top, and the gap of 6.3 eV is HSE06's by our DFT code.", "With r²SCAN, VASP also relaxed the states that are stable or nearly so in a larger supercell, of 208 atoms whose images lie 15.6 Å apart, and corrected them likewise. That changed their energies by −0.15 eV at +2, −0.16 eV at +1 and −1.12 eV at 0. HSE06 wasn't run in that cell, and its energies at those charges are given the same changes. A still larger cell might move a level by up to as much again, either way.", "As the Fermi level rises through the gap, the defect's charge goes from +2 to 0. (+2/0) lies 4.81 eV above the valence-band top and 1.48 eV below the conduction-band bottom. It takes more than one electron at once (negative U), and there the charge +1 lies 0.61 eV higher. No negative state was found to be stable in the gap.", "Counting from the valence-band top, the study from r²SCAN's energies, in the same gap, has (+2/0) at 4.76 eV.", "At a charge of +2, it has 7 O at 2.50 to 2.84 Å and 1 Si at 3.03 Å. At a charge of 0, it has 9 O at 2.48 to 3.02 Å and 1 Si at 2.95 Å, and one O atom has moved 0.8 Å off its site.", "The defect's own relaxation in HSE06 gained 0.03 eV at +2, 0.03 eV at +1 and 0.03 eV at 0.", "No run was made at a negative charge, since the search stops where PBEsol shows no level of the defect's own for more electrons, so such a state isn't ruled out.", "Only its likeliest places were calculated, so a lower one may have been missed. At a charge of 0 the larger supercell changed the energy by far more than is usual, so the two cells may have relaxed to different structures, and the energies and levels there are less sure. Only the nearest neighbours are listed, so longer bonds may be left out.", "HSE06 often makes so wide a gap too narrow, by a few tenths of an eV or, in the widest, by over 2 eV, so levels may lie further from one edge or both than is given, and one just inside the true gap may be missed."]}, "run_times": {"this_property": ["Our DFT code, r²SCAN single point (52 atoms, 12 k-points): 16 s on 16 vCPUs (AMD EPYC).", "Our DFT code, HSE06 single point with band energies (52 atoms, 6 k-points, bands at 6 k-points): 6.8 min on 32 vCPUs (AMD EPYC).", "Our DFT code, r²SCAN single point with band energies (52 atoms, 30 k-points, bands at 4 k-points): 24 s on 16 vCPUs (AMD EPYC).", "Our DFT code, r²SCAN DFPT Γ-point phonons, permittivity and Born charges with their ground state (52 atoms, 12 k-points, further k-points of its own for the field's response): 7.2 min on 16 vCPUs (AMD EPYC).", "pydefect, finite-size charge corrections, 40 runs: 2 to 5 s each on 4 vCPUs, summing to 2.1 min.", "Its runs, timed or not, include those on the perfect crystal, and the semilocal search for the defect's structures."]}}